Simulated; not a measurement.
{"material": "amorphous SiO₂/largely crystalline HfO₂ with an oxide layer of 75% Li and 25% Ta", "family": "dipole layers between amorphous silica and largely crystalline hafnia", "design": {"dopant": "Ta", "codopant": "Li", "share": 75}, "added_cations_1e14_per_cm2": {"Li": 5.44, "Ta": 1.81}, "method": "Learned potentials made this structure. NEP89 quenched the two films, and PET-MAD relaxed them, and then, with every mass set to 25 u, melted the middle of the stack at 5000 K, held it at 3200 K for 4.5 ps, cooled it to 1400 K in 9 ps and then to 100 K, and relaxed it. r²SCAN at 500 eV (PAW, Γ point, dipole correction) then relaxed it for up to 12 steps, towards 0.12 eV/Å. Atoms tagged 0 stayed where the potentials put them, and those tagged 2 moved as one body. The undoped stacks' and crystalline oxides' values were calculated beforehand in the DFT code, with the same PAW files. A threshold shift is the vacuum step of a blank, which is the same stack with a layer of HfO₂, less this stack's.", "check_against_measurements": "This method missed its check: for six elements, differences between mean shifts were 0.32 V off, where 0.25 was allowed and predicting no change gives 0.44. That supports a large change's direction, and not its size. The other quantities are unchecked. No measured shift was compared for Li.", "limits": "There is no silicon channel, gate metal or fixed charge, and the layer was put at the interface by hand. The potentials have no explicit long-range electrostatics. PET-MAD's energies favour large dipoles more than r²SCAN's do, so it probably exaggerates differences between layers. The slab's free faces can set its gap. The melt's height is fixed by an assumed volume for each oxide, which the added thickness mostly repeats.", "note": "This is one small glass. Its step scatters from glass to glass by 0.6 to 1.2 V, depending on the layer, so only the mean of many is a prediction. A state's shares are as the DFT code divides it among the atoms, and another division would give other shares.", "zero_of_the_shifts": "The blank only adds HfO₂ to HfO₂, which should shift nothing, yet its vacuum step lies 0.26 ± 0.05 V from that of the stack with no layer, for an unknown cause. So the zero of these shifts is unsure by about that much, and those from the blank were mostly more negative than the measured ones.", "threshold_shift_of_all_cells_V": {"mean": -0.899, "standard_error": 0.077, "cells": 127, "mean_from_the_stack_with_no_layer": -0.644}, "r2SCAN": {"vacuum_step_hafnia_less_silica_eV": -1.057, "slab_gap_eV": 4.255, "highest_filled_state_shares": {"O": 0.93, "Si": 0.04, "Hf": 0.01, "Ta": 0.0, "Li": 0.02}, "lowest_empty_state_shares": {"O": 0.38, "Si": 0.01, "Hf": 0.16, "Ta": 0.44, "Li": 0.01}, "threshold_shift_V": -0.463, "largest_force_left_eV_per_angstrom": 0.601, "dopants": {"Li": {"effective_coordination_number": 2.94, "oxygen_bond_angstrom": 1.966, "share_of_its_oxygens_on_Si": 0.5, "share_of_its_oxygens_on_Hf": 0.44}, "Ta": {"effective_coordination_number": 4.51, "oxygen_bond_angstrom": 1.93, "share_of_its_oxygens_on_Si": 0.22, "share_of_its_oxygens_on_Hf": 0.67}}, "Si_O_Si_bridges": 46, "oxygens_on_one_Si": 5, "O_O_bonds": 0}, "structure_from_the_learned_potentials": {"cell_angstrom": [10.5, 10.5, 28.0], "elements": "O Si O Si O O O Si O O Si Si O O Si Si O Si O Si O O O O O O Si O O Si Si O Si O O O O O O O O O Si O Si Si Si Si O O O O O O O O Si Si O O O O Si Si O O Si O O O O Si O O Hf O Hf O O O O O O O Hf Hf O Hf O O O O O O O O O O O Hf O Hf O O O Hf Hf O Hf O Hf O O O O Hf O O O O O Hf Hf Hf O Hf O Hf O O O O O Hf Hf O Hf Hf Hf O Hf O Hf O O Ta O O Ta Li O O Li O Li O O Li Li Li", "tags": "1001101011100111000101100011100111001000000110010111100010001011001111101211211111111112221221112222222121112221222121212221111122212112222111221111111111111111", "positions_angstrom": [[5.978, 1.121, 12.005], [8.084, 5.656, 6.514], [2.458, 1.23, 7.71], [0.772, 1.591, 11.896], [4.158, 6.1, 9.837], [4.621, 7.228, 5.419], [2.587, 3.124, 9.718], [8.967, 0.831, 7.098], [3.38, 9.594, 11.811], [5.505, 8.315, 10.427], [3.086, 3.408, 11.224], [7.81, 8.662, 6.715], [7.625, 8.585, 8.348], [8.02, 6.636, 10.441], [3.175, 6.344, 11.155], [6.554, 9.139, 9.468], [8.011, 5.58, 8.142], [2.859, 3.557, 5.681], [8.404, 7.239, 6.187], [8.496, 6.479, 13.197], [5.014, 1.647, 7.156], [8.67, 7.922, 12.52], [10.021, 2.651, 11.949], [6.356, 9.006, 6.083], [0.539, 3.223, 7.878], [4.599, 8.04, 7.882], [6.077, 2.484, 11.177], [9.381, 4.401, 10.085], [8.529, 5.171, 19.101], [5.016, 5.669, 5.833], [3.93, 6.607, 8.308], [7.534, 9.754, 10.576], [1.224, 7.387, 9.118], [2.693, 4.911, 11.686], [9.648, 1.973, 6.149], [4.716, 5.544, 7.411], [0.906, 0.965, 10.364], [10.43, 6.488, 8.866], [6.643, 5.344, 5.749], [5.637, 10.237, 8.672], [2.336, 6.854, 8.066], [2.965, 3.714, 7.292], [6.07, 1.26, 8.304], [7.414, 3.325, 11.582], [4.668, 8.684, 11.861], [10.417, 3.417, 6.36], [4.815, 8.59, 6.353], [8.584, 9.328, 11.732], [9.85, 0.458, 8.392], [9.978, 9.49, 10.912], [8.183, 10.385, 12.909], [2.245, 2.362, 12.135], [1.912, 7.212, 10.605], [3.967, 4.629, 5.086], [7.546, 1.38, 7.656], [0.984, 8.976, 8.958], [6.556, 0.142, 13.208], [3.644, 0.997, 6.568], [3.87, 9.921, 6.138], [9.304, 4.615, 6.129], [4.687, 3.305, 11.457], [1.226, 3.705, 5.377], [8.962, 5.863, 9.437], [8.979, 3.852, 11.549], [8.76, 9.914, 6.31], [3.258, 1.998, 5.321], [0.155, 10.234, 9.601], [5.794, 9.19, 12.922], [6.05, 2.226, 9.581], [6.956, 6.194, 13.718], [0.867, 0.465, 13.018], [2.073, 2.758, 8.244], [3.315, 7.614, 17.222], [3.232, 9.118, 21.092], [8.58, 3.672, 17.577], [8.412, 7.722, 19.204], [1.48, 8.004, 21.378], [1.486, 5.189, 19.048], [10.153, 10.1, 17.162], [1.449, 10.469, 18.935], [6.705, 9.803, 17.277], [3.239, 4.871, 17.337], [4.929, 10.462, 19.017], [4.958, 2.47, 19.232], [3.177, 1.108, 18.736], [3.229, 6.325, 18.791], [7.031, 7.136, 16.87], [10.231, 0.09, 22.481], [8.479, 4.188, 22.907], [4.978, 4.188, 22.914], [1.59, 5.571, 15.464], [8.482, 1.382, 22.856], [1.482, 9.442, 22.904], [9.192, 6.646, 14.702], [6.668, 2.274, 17.234], [8.018, 4.072, 15.52], [10.23, 9.118, 21.091], [8.479, 9.44, 22.906], [4.98, 6.631, 22.857], [3.232, 5.338, 22.483], [10.227, 1.341, 20.896], [3.232, 0.087, 22.483], [1.477, 6.632, 22.85], [8.472, 2.416, 19.208], [1.476, 1.384, 22.853], [10.217, 1.047, 18.734], [10.25, 6.279, 18.792], [8.474, 10.402, 18.987], [6.73, 0.088, 22.483], [3.233, 3.868, 21.092], [8.478, 2.752, 21.381], [3.202, 2.442, 17.228], [6.726, 3.869, 21.093], [3.232, 1.341, 20.901], [4.981, 9.439, 22.91], [1.472, 3.772, 17.57], [6.725, 6.592, 20.901], [10.197, 7.577, 17.243], [6.728, 9.12, 21.091], [1.48, 2.508, 19.205], [10.23, 6.59, 20.896], [8.479, 8.003, 21.38], [6.729, 5.337, 22.485], [1.477, 8.963, 17.471], [4.968, 5.209, 19.07], [8.533, 8.91, 17.585], [9.098, 5.105, 12.589], [4.852, 9.035, 17.608], [1.483, 4.19, 22.906], [3.231, 6.591, 20.899], [4.984, 1.382, 22.859], [10.216, 4.85, 17.305], [8.481, 6.629, 22.85], [4.929, 3.714, 17.611], [6.774, 6.252, 18.849], [10.231, 3.866, 21.091], [4.98, 8.001, 21.382], [1.482, 2.752, 21.379], [10.231, 5.338, 22.48], [1.5, 7.727, 19.179], [6.722, 0.996, 18.759], [5.216, 4.877, 15.565], [4.979, 2.751, 21.383], [6.729, 1.343, 20.899], [3.221, 10.146, 17.194], [6.914, 5.574, 15.538], [10.274, 2.384, 17.228], [4.133, 7.131, 12.196], [0.618, 7.001, 14.861], [6.929, 2.204, 15.35], [6.764, 4.729, 17.517], [1.245, 8.727, 15.452], [2.891, 0.524, 12.822], [1.063, 7.253, 13.164], [0.408, 10.269, 14.606], [5.095, 7.744, 19.155], [6.301, 0.747, 14.62], [6.212, 6.437, 10.589], [3.427, 5.714, 15.644], [1.574, 8.745, 12.035]]}, "structure_after_r2SCAN": {"cell_angstrom": [10.5, 10.5, 28.0], "elements": "O Si O Si O O O Si O O Si Si O O Si Si O Si O Si O O O O O O Si O O Si Si O Si O O O O O O O O O Si O Si Si Si Si O O O O O O O O Si Si O O O O Si Si O O Si O O O O Si O O Hf O Hf O O O O O O O Hf Hf O Hf O O O O O O O O O O O Hf O Hf O O O Hf Hf O Hf O Hf O O O O Hf O O O O O Hf Hf Hf O Hf O Hf O O O O O Hf Hf O Hf Hf Hf O Hf O Hf O O Ta O O Ta Li O O Li O Li O O Li Li Li", "tags": "1001101011100111000101100011100111001000000110010111100010001011001111101211211111111112221221112222222121112221222121212221111122212112222111221111111111111111", "positions_angstrom": [[5.928, 1.102, 11.896], [8.084, 5.656, 6.514], [2.458, 1.23, 7.71], [0.988, 1.521, 11.762], [4.147, 6.1, 9.833], [4.621, 7.228, 5.419], [2.637, 3.198, 9.693], [8.967, 0.831, 7.098], [3.449, 9.625, 11.772], [5.598, 8.274, 10.446], [3.188, 3.446, 11.189], [7.81, 8.662, 6.715], [7.625, 8.585, 8.348], [8.21, 6.364, 10.649], [3.174, 6.35, 11.136], [6.564, 9.162, 9.459], [8.011, 5.58, 8.142], [2.859, 3.557, 5.681], [8.404, 7.239, 6.187], [8.589, 6.442, 12.419], [5.014, 1.647, 7.156], [8.807, 8.07, 12.211], [10.175, 2.493, 11.776], [6.356, 9.006, 6.083], [0.539, 3.223, 7.878], [4.599, 8.04, 7.882], [6.133, 2.491, 11.124], [9.424, 4.21, 9.898], [8.643, 5.431, 18.486], [5.016, 5.669, 5.833], [3.93, 6.607, 8.308], [7.53, 9.886, 10.512], [1.235, 7.392, 9.116], [2.745, 4.916, 11.717], [9.648, 1.973, 6.149], [4.716, 5.544, 7.411], [1.193, 0.979, 10.2], [10.43, 6.488, 8.866], [6.643, 5.344, 5.749], [5.637, 10.237, 8.672], [2.336, 6.854, 8.066], [2.965, 3.714, 7.292], [6.07, 1.26, 8.304], [7.558, 3.176, 11.529], [4.695, 8.671, 11.825], [10.417, 3.417, 6.36], [4.815, 8.59, 6.353], [8.61, 9.538, 11.66], [9.85, 0.458, 8.392], [9.993, 9.856, 10.899], [8.116, 10.466, 12.918], [2.414, 2.337, 12.088], [1.928, 7.211, 10.576], [3.967, 4.629, 5.086], [7.546, 1.38, 7.656], [0.984, 8.976, 8.958], [6.466, 0.157, 13.136], [3.644, 0.997, 6.568], [3.87, 9.921, 6.138], [9.304, 4.615, 6.129], [4.8, 3.4, 11.42], [1.226, 3.705, 5.377], [9.04, 5.718, 9.399], [9.131, 3.686, 11.41], [8.76, 9.914, 6.31], [3.258, 1.998, 5.321], [0.258, 10.311, 9.545], [5.813, 9.154, 12.908], [6.051, 2.268, 9.536], [7.01, 6.176, 12.923], [1.062, 0.394, 12.881], [2.073, 2.758, 8.244], [3.456, 7.955, 16.616], [3.382, 9.397, 20.43], [8.704, 3.92, 16.952], [8.572, 8.005, 18.559], [1.629, 8.283, 20.716], [1.627, 5.481, 18.282], [10.341, 10.369, 16.413], [1.605, 10.733, 18.265], [6.893, 10.076, 16.723], [3.461, 5.225, 16.646], [5.049, 10.766, 18.33], [5.079, 2.764, 18.57], [3.296, 1.446, 18.051], [3.398, 6.615, 18.126], [7.181, 7.409, 16.197], [10.38, 0.37, 21.819], [8.629, 4.468, 22.245], [5.128, 4.467, 22.252], [1.645, 5.455, 14.967], [8.631, 1.662, 22.194], [1.632, 9.722, 22.243], [9.057, 6.642, 14.155], [6.844, 2.55, 16.645], [8.138, 4.194, 14.904], [10.379, 9.398, 20.43], [8.628, 9.72, 22.245], [5.129, 6.91, 22.195], [3.381, 5.617, 21.821], [10.377, 1.62, 20.234], [3.382, 0.367, 21.822], [1.627, 6.912, 22.188], [8.634, 2.674, 18.572], [1.626, 1.663, 22.191], [10.426, 1.354, 18.065], [10.351, 6.528, 18.163], [8.703, 10.681, 18.329], [6.88, 0.368, 21.821], [3.382, 4.148, 20.43], [8.628, 3.032, 20.719], [3.342, 2.78, 16.536], [6.876, 4.149, 20.431], [3.381, 1.621, 20.239], [5.13, 9.718, 22.248], [1.616, 4.153, 16.744], [6.874, 6.871, 20.239], [10.264, 7.786, 16.574], [6.877, 9.399, 20.429], [1.63, 2.779, 18.543], [10.379, 6.87, 20.235], [8.628, 8.283, 20.719], [6.878, 5.617, 21.823], [1.684, 9.204, 16.814], [5.135, 5.501, 18.432], [8.701, 9.202, 16.942], [9.389, 4.948, 12.385], [5.002, 9.374, 16.915], [1.632, 4.47, 22.245], [3.381, 6.871, 20.237], [5.133, 1.661, 22.197], [10.262, 5.188, 16.607], [8.631, 6.909, 22.189], [5.083, 4.029, 16.961], [6.915, 6.564, 18.172], [10.381, 4.146, 20.43], [5.13, 8.281, 20.72], [1.631, 3.032, 20.717], [10.381, 5.618, 21.818], [1.614, 8.004, 18.518], [6.898, 1.244, 18.136], [5.421, 5.05, 14.868], [5.129, 3.03, 20.722], [6.878, 1.623, 20.237], [3.34, 10.468, 16.487], [7.152, 5.771, 14.871], [10.432, 2.699, 16.565], [4.131, 7.137, 12.191], [0.492, 6.907, 14.549], [6.914, 2.376, 14.815], [6.92, 5.039, 16.848], [1.339, 8.661, 14.865], [3.095, 0.561, 12.889], [0.883, 7.131, 12.851], [0.346, 10.369, 14.468], [5.253, 8.054, 18.48], [6.036, 0.821, 14.482], [6.283, 6.37, 11.108], [3.575, 5.625, 14.739], [1.623, 8.957, 12.295]]}, "run_times": ["melt and quench of 2 cells with the learned potential PET-MAD, 64 runs (160 atoms): 2,686 to 5,239 s each on 4 vCPUs (AMD EPYC, Intel Xeon).", "r²SCAN relaxation, 127 runs (160 atoms): 99 to 911 s each on 16 vCPUs (AMD EPYC, Intel Xeon).", "HSE06 single point, 3 runs (160 atoms): 622 to 738 s each on 16 vCPUs (Intel Xeon)."]}